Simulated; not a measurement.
{"material": "HfO2 with Ce on 6.25% of the cation sites, as a (001) film at 0% biaxial strain", "wanted": "its permittivity, stiffness and piezoelectric constants", "series": ["Fluorite oxides with 2 Ce on cation sites, in a cell of 32 formula units, as a (001) film at 0% strain: the host changes", "HfO2 with 2 X on cation sites, in a cell of 32 formula units, as a (001) film at 0% strain: the element X changes", "HfO2 with n Ce on cation sites, in a cell of 32 formula units, as a (001) film at 0% strain: the number n changes", "HfO2 with 2 Ce on cation sites, in a cell of 32 formula units, as a (001) film: the strain changes"], "method": "Plane-wave PAW DFT in our DFT code, at 0 K, in a neutral periodic cell of 32 formula units, Hf30Ce2O64, with a smooth cutoff centred at 570 eV (510 in HSE06). Structures were searched with the learned potential PET-MAD, and relaxed on the forces of r²SCAN+rVV10. The cations are in one fixed quasi-random arrangement. The search for the tetragonal phase leans against forms in which Hf and Zr lose their eighth bond, so such a form can lie lower. The film is a bulk cell with no surfaces, whose plane is held at this strain from the same composition's stress-free polar phase (positive is tensile). It can stretch and shear out of that plane. The other phases are clamped to that plane, each in the lowest of the orientations that fit it best. One that wasn't found may last in an orientation that fits less well. Values in r²SCAN, PBEsol and LDA are each relaxed again in that functional, on its own lattice. Gaps are between the last filled and the first empty level on four k-points that include Γ, after a search for lower electronic states, and HSE06's are on the r²SCAN+rVV10 structures. Optical permittivities and Born charges are by perturbation theory, on k-points that our DFT code refines. The ions' harmonic response, the stiffness and the Berry phases are by finite differences on the k-point (¼, ¼, ¼).", "definitions": "Permittivities are relative and at fixed strain, stiffnesses are at fixed field, and piezoelectric constants are the proper ones. All are those of one domain, with no part from moving walls, hopping defects or a change of phase. Axes 1, 2 and 3 are x, y and z, which lie along or near each cell's a, b and c. In the polar phase a is the long axis, and c points along the polarisation as counted from the fluorite structure. The tetragonal phase has a cell like the fluorite's, and its fourfold axis is that of its largest shift, which is usually a. d33f is along the normal of the film, with the plane across it clamped. A mean is a third of the trace. Stiffnesses are the slopes of the stress in the strained state, and C13 is that of σ3. The effective polar frequency is that at which one vibration with all the Born charges' strength would give the ions' part of the permittivity. The shifts are means along axis 3, for a field or a strain along it, and linearity is tested only there. Coordinations are Hoppe's effective ones.", "known_errors": ["Mean errors of r²SCAN+rVV10 against measurements at room temperature, with marks that were set beforehand: monoclinic and polar fluorites' static permittivity, 17% on 4 values (mark 25%); bulk yttria-stabilised zirconia's static permittivity, 21% on 4 values (mark 20%) and 44% on 1 change with doping, which misses; doped tetragonal and cubic films' static permittivity, 41% on 6 values (mark 25%), which misses; yttria-stabilised zirconia's optical permittivity, 9% on 1 value (mark 10%).", "For HfO2 and its alloys alone, the sizes were off by these amounts: static permittivity −31 to +145% (8 values).", "For ZrO2 and its alloys alone, the sizes were off by these amounts: static permittivity −11 to +27% (6 values); optical permittivity +9% (1 value).", "Laboratories differ by up to about half on these permittivities. Stiffnesses, piezoelectric constants, strained films and uncompensated vacancies weren't checked against measurements.", "Against denser k-meshes, in one or two doped cells, the semilocal permittivities, stiffnesses and e33 moved by 0.2% at most, and the shears' e by under 2%, but the one k-point splits tetragonal HfO2's two equal principal values by up to 6%.", "In 16 polar cells VASP, along our DFT code's patterns of shifts, differed on average by 2.9% in the ions' part of ε33, 3.7% in e33 and 0.6% in C33.", "In 3 doped hafnias, the standard deviation between two or three quasi-random arrangements was 0 to 2% in the monoclinic phase's mean static permittivity, 1 to 5% in the polar one's, 18 to 39% in the tetragonal one's and 7 to 43% in e33.", "In 5 doped zirconias, the standard deviation between two or three quasi-random arrangements was 0 to 1% in the monoclinic phase's mean static permittivity, 1 to 10% in the polar one's, 2 to 7% in the tetragonal one's and 3 to 32% in e33."], "doubts": ["Some of these results are doubtful; see the notes after them."], "phases": {"polar orthorhombic (Pca2₁)": {"mean_static_permittivity": {"r²SCAN+rVV10": 22.1, "r²SCAN": 22.9, "PBEsol": 23.6, "LDA": 22.4}, "static_permittivity_normal_to_the_film": {"r²SCAN+rVV10": 22.9, "r²SCAN": 23.6, "PBEsol": 23.9, "LDA": 22.6}, "static_permittivity_11_22_33": {"r²SCAN+rVV10": [19.7, 23.9, 22.9], "r²SCAN": [20.2, 24.8, 23.6], "PBEsol": [21.0, 25.8, 23.9], "LDA": [20.0, 24.5, 22.6]}, "mean_optical_permittivity": {"r²SCAN+rVV10": 4.88, "r²SCAN": 4.86, "PBEsol": 5.32, "LDA": 5.34}, "e33_C_per_m2": {"r²SCAN+rVV10": -1.48, "r²SCAN": -1.35, "PBEsol": -1.41, "LDA": -1.55}, "e31_C_per_m2": {"r²SCAN+rVV10": -1.55, "r²SCAN": -1.81, "PBEsol": -1.5, "LDA": -1.22}, "e32_C_per_m2": {"r²SCAN+rVV10": -1.46, "r²SCAN": -1.47, "PBEsol": -1.41, "LDA": -1.37}, "e15_C_per_m2": {"r²SCAN+rVV10": -0.2, "r²SCAN": -0.26, "PBEsol": -0.19, "LDA": -0.12}, "e24_C_per_m2": {"r²SCAN+rVV10": 0.64, "r²SCAN": 0.62, "PBEsol": 0.68, "LDA": 0.72}, "d33f_pm_per_V": {"r²SCAN+rVV10": -3.77, "r²SCAN": -3.4, "PBEsol": -3.73, "LDA": -3.98}, "C11_C22_C33_GPa": {"r²SCAN+rVV10": [394, 408, 397], "r²SCAN": [370, 406, 399], "PBEsol": [376, 390, 381], "LDA": [414, 410, 394]}, "C23_C13_C12_GPa": {"r²SCAN+rVV10": [137, 120, 157], "r²SCAN": [135, 111, 145], "PBEsol": [133, 120, 152], "LDA": [143, 136, 171]}, "C44_C55_C66_GPa": {"r²SCAN+rVV10": [95, 93, 133], "r²SCAN": [94, 87, 128], "PBEsol": [88, 86, 125], "LDA": [93, 95, 135]}, "gap_eV": {"r²SCAN+rVV10": 2.38, "r²SCAN": 2.34, "PBEsol": 2.09, "LDA": 2.15, "HSE06": 4.01}, "lattice_constants_A": {"r²SCAN+rVV10": [5.252, 5.046, 5.073], "r²SCAN": [5.268, 5.058, 5.089], "PBEsol": [5.247, 5.045, 5.071], "LDA": [5.2, 5.006, 5.027]}, "what_explains_them_in_r²SCAN+rVV10": {"angles_deg": [89.7, 90.0, 90.0], "volume_per_cation_site_A3": 33.61, "density_g_per_cm3": 10.281, "by_element": {"Ce": {"coordination": 6.7, "bond_A": 2.261, "bader_charge_e": 2.41, "mean_born_charge_e": 5.46, "shift_against_O_pm_per_MV_per_cm": 0.97, "shift_against_O_pm_per_percent_of_strain": -1.68}, "Hf": {"coordination": 6.8, "bond_A": 2.134, "bader_charge_e": 2.73, "mean_born_charge_e": 5.24, "shift_against_O_pm_per_MV_per_cm": 0.71, "shift_against_O_pm_per_percent_of_strain": -1.04}, "O": {"coordination": 3.4, "bond_A": 2.138, "bader_charge_e": -1.36, "mean_born_charge_e": -2.63}}, "mean_stress_in_the_plane_GPa": 0.0, "anions'_mean_polar_shift_A": 0.279, "effective_polar_frequency_per_cm": 303, "ions'_part_of_the_permittivity_33": {"linear": 18.1, "between fields of ±1 MV/cm": 18.1}, "with_the_ions_clamped": {"e33_C_per_m2": 0.63, "C33_GPa": 445}, "ions'_part_of_e33_C_per_m2": {"linear": -2.11, "between strains of ±0.5%": -2.11}}}, "tetragonal (P4₂/nmc)": {"orientation": "It has its fourfold axis in the film's plane.", "mean_static_permittivity": {"r²SCAN+rVV10": 86.3, "r²SCAN": 28.2, "PBEsol": 94.6, "LDA": 63.3}, "static_permittivity_normal_to_the_film": {"r²SCAN+rVV10": 121.8, "r²SCAN": 35.2, "PBEsol": 133.0, "LDA": 84.0}, "static_permittivity's_principal_values": {"r²SCAN+rVV10": [18.1, 113.6, 127.2], "r²SCAN": [18.1, 31.0, 35.3], "PBEsol": [19.3, 126.0, 138.4], "LDA": [19.3, 83.2, 87.5]}, "mean_optical_permittivity": {"r²SCAN+rVV10": 4.9, "r²SCAN": 4.8, "PBEsol": 5.35, "LDA": 5.38}, "gap_eV": {"r²SCAN+rVV10": 2.71, "r²SCAN": 2.55, "PBEsol": 2.4, "LDA": 2.45, "HSE06": 4.22}, "lattice_constants_A": {"r²SCAN+rVV10": [5.252, 5.046, 5.071], "r²SCAN": [5.268, 5.058, 5.116], "PBEsol": [5.247, 5.045, 5.066], "LDA": [5.2, 5.006, 5.021]}, "share_of_Hf_and_Zr_with_eight_bonds_of_those_that_vacancies_allow": {"r²SCAN+rVV10": 1.0, "r²SCAN": 0.17, "PBEsol": 1.0, "LDA": 1.0}, "what_explains_them_in_r²SCAN+rVV10": {"volume_per_cation_site_A3": 33.59, "density_g_per_cm3": 10.286, "by_element": {"Ce": {"coordination": 7.5, "bond_A": 2.291, "bader_charge_e": 2.42, "mean_born_charge_e": 5.35, "shift_against_O_pm_per_MV_per_cm": 3.06}, "Hf": {"coordination": 6.4, "bond_A": 2.135, "bader_charge_e": 2.74, "mean_born_charge_e": 5.29, "shift_against_O_pm_per_MV_per_cm": 4.72}, "O": {"coordination": 3.2, "bond_A": 2.143, "bader_charge_e": -1.36, "mean_born_charge_e": -2.65}}, "mean_stress_in_the_plane_GPa": 0.8, "anions'_mean_tetragonal_shift_along_a_b_c_A": [0.28, 0.0, 0.03], "effective_polar_frequency_per_cm": 139, "ions'_part_of_the_permittivity_33": {"linear": 116.7, "between fields of ±1 MV/cm": 110.1}}}, "monoclinic (P2₁/c)": {"orientation": "It has its long axis (when stress-free) along the film's normal and its twofold axis in the film's plane.", "mean_static_permittivity": {"r²SCAN+rVV10": 18.2, "r²SCAN": 18.6, "PBEsol": 19.2, "LDA": 18.3}, "static_permittivity_normal_to_the_film": {"r²SCAN+rVV10": 15.5, "r²SCAN": 15.9, "PBEsol": 16.2, "LDA": 15.4}, "static_permittivity's_principal_values": {"r²SCAN+rVV10": [15.2, 19.3, 20.2], "r²SCAN": [15.5, 19.9, 20.5], "PBEsol": [15.9, 20.3, 21.3], "LDA": [15.1, 19.3, 20.5]}, "mean_optical_permittivity": {"r²SCAN+rVV10": 4.74, "r²SCAN": 4.71, "PBEsol": 5.14, "LDA": 5.17}, "gap_eV": {"r²SCAN+rVV10": 2.54, "r²SCAN": 2.48, "PBEsol": 2.25, "LDA": 2.31, "HSE06": 4.17}, "lattice_constants_A": {"r²SCAN+rVV10": [5.252, 5.046, 5.268], "r²SCAN": [5.268, 5.058, 5.301], "PBEsol": [5.247, 5.045, 5.284], "LDA": [5.2, 5.006, 5.231]}, "what_explains_them_in_r²SCAN+rVV10": {"angles_deg": [98.5, 90.0, 90.0], "volume_per_cation_site_A3": 34.51, "density_g_per_cm3": 10.012, "by_element": {"Ce": {"coordination": 6.7, "bond_A": 2.245, "bader_charge_e": 2.41, "mean_born_charge_e": 5.47, "shift_against_O_pm_per_MV_per_cm": 0.59}, "Hf": {"coordination": 6.7, "bond_A": 2.128, "bader_charge_e": 2.72, "mean_born_charge_e": 5.17, "shift_against_O_pm_per_MV_per_cm": 0.42}, "O": {"coordination": 3.4, "bond_A": 2.134, "bader_charge_e": -1.35, "mean_born_charge_e": -2.59}}, "mean_stress_in_the_plane_GPa": -0.9, "effective_polar_frequency_per_cm": 339, "ions'_part_of_the_permittivity_33": {"linear": 11.0, "between fields of ±1 MV/cm": 11.0}}}}, "r²SCAN+rVV10_structure_of_the_polar_phase": {"cell_A": [[10.503, 0.0, 0.0], [0.0, 10.092, 0.0], [-0.003, 0.055, 10.146]], "fractional_positions": {"Ce": "0.9898 0.9993 0.9946; 0.7596 0.4975 0.7458", "Hf": "0.9842 0.9903 0.5002; 0.0182 0.7566 0.7475; 0.0175 0.7574 0.2489; 0.9849 0.4898 0.0023; 0.9862 0.4904 0.4962; 0.0170 0.2613 0.7485; 0.0159 0.2611 0.2544; 0.7624 0.9900 0.7463; 0.7666 0.9903 0.2520; 0.7336 0.7620 0.0053; 0.7334 0.7604 0.4975; 0.7664 0.4917 0.2492; 0.7316 0.2599 0.0002; 0.7328 0.2541 0.4967; 0.4830 0.9923 0.0021; 0.4825 0.9894 0.5000; 0.5144 0.7608 0.7532; 0.5159 0.7583 0.2499; 0.4838 0.4917 0.0017; 0.4837 0.4891 0.5002; 0.5138 0.2541 0.7500; 0.5162 0.2580 0.2501; 0.2660 0.9897 0.7504; 0.2668 0.9912 0.2514; 0.2361 0.7547 0.0001; 0.2337 0.7574 0.4999; 0.2673 0.4902 0.7497; 0.2674 0.4915 0.2524; 0.2353 0.2626 0.0028; 0.2342 0.2565 0.5003", "O": "0.8634 0.8532 0.8715; 0.8827 0.8522 0.6240; 0.8681 0.8545 0.3758; 0.8781 0.8500 0.1297; 0.9397 0.5910 0.8228; 0.8229 0.5916 0.5531; 0.9373 0.5859 0.3128; 0.8149 0.5877 0.0654; 0.8737 0.3463 0.8794; 0.8855 0.3512 0.6196; 0.8661 0.3549 0.3746; 0.8829 0.3564 0.1276; 0.9284 0.0894 0.7992; 0.8125 0.0834 0.5607; 0.9346 0.0891 0.3178; 0.8106 0.0935 0.0747; 0.6149 0.8996 0.8766; 0.6306 0.8905 0.6249; 0.6161 0.8933 0.3761; 0.6320 0.8969 0.1272; 0.6795 0.6710 0.8286; 0.5743 0.6505 0.5795; 0.6844 0.6613 0.3184; 0.5663 0.6601 0.0723; 0.6085 0.3866 0.8788; 0.6269 0.3835 0.6190; 0.6168 0.3942 0.3733; 0.6332 0.3951 0.1253; 0.6827 0.1593 0.8191; 0.5662 0.1534 0.5713; 0.6821 0.1592 0.3191; 0.5635 0.1611 0.0704; 0.3679 0.8544 0.8757; 0.3826 0.8533 0.6250; 0.3662 0.8541 0.3751; 0.3854 0.8556 0.1252; 0.4353 0.5886 0.8215; 0.3191 0.5892 0.5695; 0.4347 0.5900 0.3218; 0.3181 0.5891 0.0724; 0.3647 0.3544 0.8746; 0.3823 0.3530 0.6249; 0.3674 0.3542 0.3754; 0.3834 0.3555 0.1258; 0.4295 0.0890 0.8211; 0.3163 0.0886 0.5719; 0.4336 0.0891 0.3210; 0.3139 0.0899 0.0711; 0.1235 0.8852 0.8692; 0.1334 0.8939 0.6233; 0.1163 0.8935 0.3752; 0.1412 0.8867 0.1288; 0.1867 0.6568 0.8189; 0.0687 0.6576 0.5703; 0.1840 0.6581 0.3221; 0.0667 0.6608 0.0681; 0.1189 0.3943 0.8760; 0.1345 0.3928 0.6256; 0.1190 0.3937 0.3763; 0.1346 0.4002 0.1273; 0.1755 0.1518 0.8295; 0.0672 0.1595 0.5683; 0.1841 0.1593 0.3216; 0.0688 0.1735 0.0779"}}, "notes_on_the_results": {"doubts": ["In r²SCAN the tetragonal cell has distorted with the cell's own period, and only 17% of the Hf and Zr that could have eight bonds keep them. That can halve its permittivity. The other methods are in a less distorted form.", "The methods disagree widely on the tetragonal phase's mean static permittivity: from 28.2 to 94.6."]}, "run_times": ["one phase's search with PET-MAD, and its r²SCAN+rVV10 relaxations in our DFT code, 6 runs (96 atoms): 307 to 519 s each on 4 vCPUs (AMD EPYC).", "one phase's r²SCAN+rVV10 relaxations in our DFT code as a clamped film, with starts and steps from PET-MAD, 3 runs (96 atoms): 142 to 296 s each on 8 vCPUs (AMD EPYC).", "r²SCAN+rVV10 relaxations and responses to fields and strains, for 3 phases, in our DFT code (96 atoms): 4,023 s on 16 vCPUs (AMD EPYC).", "the phases relaxed again in r²SCAN, in our DFT code, with steps from PET-MAD (96 atoms): 290 s on 8 vCPUs (AMD EPYC).", "r²SCAN relaxations and responses to fields and strains, for 3 phases, in our DFT code (96 atoms): 2,172 s on 16 vCPUs (AMD EPYC).", "the phases relaxed again in PBEsol, in our DFT code, with steps from PET-MAD (96 atoms): 208 s on 8 vCPUs (AMD EPYC).", "PBEsol relaxations and responses to fields and strains, for 3 phases, in our DFT code (96 atoms): 1,839 s on 16 vCPUs (AMD EPYC).", "the phases relaxed again in LDA, in our DFT code, with steps from PET-MAD (96 atoms): 198 s on 8 vCPUs (AMD EPYC).", "LDA relaxations and responses to fields and strains, for 3 phases, in our DFT code (96 atoms): 1,644 s on 16 vCPUs (AMD EPYC).", "HSE06 single points in our DFT code, with a search for lower electronic states (96 atoms): 37 s on one H200."]}